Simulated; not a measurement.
{"step": "Zr(CH3)2(Cp)* → Zr(CH3)(Cp)* + CH3*", "abbreviations": {"Cp": "cyclopentadienyl, C5H5"}, "face": "ZrSi₂(021)", "about": "Part of a network of reactions for the thermal atomic layer deposition of ZrSi2 on itself. The slab was cut from the crystal at rev-vdW-DF2's lattice (a = 3.698, b = 14.789, c = 3.674 Å), and is 8.9 Å thick, with its lowest 56% of atoms held and Si outermost. In rev-vdW-DF2 it had the lowest surface energy, by only 2.8%, of 36 endings of 9 low-index faces that aren't polar, each in its smallest cell, at chemical potentials midway between those of the film's equilibria with its two neighbouring solids. In rev-vdW-DF2's tests of this slab with Cl, CO and an adatom, a finer k-mesh than the energies' moved an energy of adsorption by up to 0.02 eV (1.3%), a wider cell (where the site was the same) by 0.03 eV (2.3%), and more held layers by 0.10 eV (7.1%), where the percentages are of those energies' mean size. By rev-vdW-DF2's static energies this ending would take up more Si even at the film's Si-poor limit, so a lone fragment here binds to a face that would probably be partly covered.", "method": "Plane-wave PAW DFT in our DFT code. rev-vdW-DF2 made the structures and vibrations, from starts that learned potentials proposed, and r²SCAN+rVV10, optB88-vdW and RPBE are single points on those structures. optB88-vdW is close kin to rev-vdW-DF2, so their agreement shows little, and RPBE has no dispersion, so it binds large fragments too weakly. A star marks what is adsorbed. Each fragment is alone in its cell on a clean face, where a film that grows is crowded and rough. Energies are electronic, with no zero-point energy unless they say so. The slab is Zr18Si36, with its lowest 30 atoms held, in a cell of 0.92 nm² by 27.5 Å, with a dipole correction. Its k-mesh is 2×2 shifted for structures and 3×3 for energies, which are extrapolated from a Gaussian smearing of 0.2 eV. Each energy had a search for lower electronic states. rev-vdW-DF2's also tested for a magnet, and the other methods have spin only where it found one. Wavenumbers are with the slab held still, so by the reduced mass the stretch of a bond to one of its atoms is too low, by up to about half where that atom is much the lighter. Reactants and products are each at their lowest found, and apart, from runs that aren't among those timed here. Atoms count as bonded within 1.22 times the sum of their covalent radii plus 0.1 Å, and hollows of different stacking aren't told apart.", "search": "The learned potential PET-MAD began 18 scans and 40 guesses with the bonds half made, and refined the lowest, which it also tried at 24 other places. Another learned potential climbed from 32 copies of the lowest tops. DFT tried 3 of the lowest paths, and a lower one may exist. Moves between sites and conformers are taken to be faster than the step. One calculator jumped between all these structures, which is the likely cause of any warning on its trajectory's energy.", "known_errors": ["Against 15 barriers of small molecules on Ru, Rh, Ir and NiAl, derived from measurements (three are those of functionals that match molecular beams, one of them RPBE), the mean absolute error was 0.41 eV (46% of the mean size) in rev-vdW-DF2, 0.50 (55%) in r²SCAN+rVV10, 0.35 (39%) in optB88-vdW and 0.16 (18%) in RPBE. On average rev-vdW-DF2 put the 7 from the gas 0.56 eV (77%) too low, the 5 splittings on the surface 0.29 eV (31%) too low and the 3 recombinations 0.28 eV (22%) too high. In rev-vdW-DF2, 29 differences between them of over 0.2 eV (0.87 on average) were 58% off, and 86% had the right sign. So rev-vdW-DF2 missed our pass mark (0.2 eV and 25%, with differences under 50% off and 85% right in sign). RPBE met it. Trends between faces are barely tested. No measured case had a halogen, a precursor or a large ligand, or was on Mo or a silicide.", "In all 26 whole reactions that were checked against tabulated enthalpies (of metal halides, carbonyls and RuO₄), all four methods put the way from the gaseous precursor to the film too far uphill, by a mean 1.6 to 1.9 eV a molecule (47% to 57% of the mean size). Their spread doesn't show this error, and how it's shared among the steps is unknown.", "A random 162 steps were searched again on PET-MAD alone, about three times as hard and from another seed. In rev-vdW-DF2 its top was over 0.1 eV lower (about 14% of a typical barrier) in 24, and that much higher in 11. Only 10 of the lower ones were converged saddles that lead to the products, and those were at most 0.5 eV lower.", "As a test of the program alone, VASP made r²SCAN+rVV10 single points on the same structures for 1099 steps of smaller fragments without spin. Its barriers differed from our DFT code's by a mean 0.004 eV (0.6% of their mean size), and by at most 0.03."], "outcome": "The top is a saddle that was converged on DFT's forces, with a negative curvature along its mode. DFT relaxations from its two sides gave the structures before and after it. Those could stop at 0.05 eV/Å, so either may be a shelf and no true minimum.", "top_above_the_reactants_eV": {"rev-vdW-DF2": 0.13, "r²SCAN+rVV10": 0.22, "optB88-vdW": 0.19, "RPBE": 0.33, "range": "0.20 eV, 92% of their mean size (0.09 eV without RPBE)"}, "reaction_energy_eV": {"rev-vdW-DF2": -1.17, "r²SCAN+rVV10": -1.18, "optB88-vdW": -1.07, "RPBE": -1.02, "range": "0.16 eV, 14% of their mean size (0.11 eV without RPBE)", "signs": "agree"}, "rates": {"about": "By transition-state theory, at kT/h over the highest in free energy of the top and the two sides, with no tunnelling, diffusion or count of equivalent paths. Where two fragments meet, a constant is per site, and is to be multiplied by both coverages. The adsorbate's atoms vibrate harmonically on a rigid slab, with imaginary modes and those under 50 cm⁻¹ raised to that, which understates the entropy of what is loosely bound.", "°C": [200, 300, 400], "forward": {"rev-vdW-DF2_zero_point_change_to_the_top_eV": 0.04, "rev-vdW-DF2_prefactor_over_the_top_at_300_°C_per_s": "5.4e+11", "log10_rate_constant_per_s": {"rev-vdW-DF2": [9.9, 10.2, 10.4], "r²SCAN+rVV10": [9.0, 9.4, 9.8], "optB88-vdW": [9.3, 9.7, 10.0], "RPBE": [7.8, 8.5, 8.9], "range": [2.1, 1.7, 1.5], "range_without_RPBE": [0.9, 0.8, 0.6]}}, "backward": {"rev-vdW-DF2_zero_point_change_to_the_top_eV": 0.0, "rev-vdW-DF2_prefactor_over_the_top_at_300_°C_per_s": "2.9e+12", "log10_rate_constant_per_s": {"rev-vdW-DF2": [-1.4, 1.0, 2.7], "r²SCAN+rVV10": [-2.4, 0.2, 2.0], "optB88-vdW": [-1.0, 1.4, 3.0], "RPBE": [-2.0, 0.5, 2.3], "range": [1.4, 1.2, 1.0], "range_without_RPBE": [1.4, 1.2, 1.0]}}}, "in_rev-vdW-DF2": {"apart": {"Zr(CH3)2(Cp)*": "Zr to 2 Si and 2 Zr; C to 1 Si and 1 Zr", "Zr(CH3)(Cp)*": "Zr to 3 Si and 3 Zr; C to 1 Zr; H to 1 Zr", "CH3*": "C to 1 Si and 1 Zr; H to 1 Zr"}, "along_the_path": {"before": {"eV_against_the_top_on_the_structures_mesh": -0.06, "parting_Zr1–C2_Å": 2.81, "bonded": "Zr to 4 Si and 2 Zr; C to 1 Si; C to 1 Zr"}, "top": {"eV_against_the_top_on_the_structures_mesh": 0.0, "parting_Zr1–C2_Å": 3.04, "bonded": "Zr to 3 Si and 2 Zr; C to 1 Si; C to 1 Zr; H to 1 Zr"}, "after": {"eV_against_the_top_on_the_structures_mesh": -0.4, "parting_Zr1–C2_Å": 3.82, "bonded": "Zr to 3 Si and 3 Zr; C to 1 Si and 1 Zr; H to 1 Zr (×2); C to 1 Zr"}}, "at_the_top": {"bonds_to_the_slab_Å": {"Zr1–Si(s)": [2.72, 2.83, 3.18], "Zr1–Zr(s)": [3.3, 3.33], "C2–Si(s)": [1.96], "C6–Zr(s)": [2.64], "H7–Zr(s)": [2.24]}, "own_bonds_Å": {"Zr1–C6": 2.33, "Zr1–C10": 2.5, "Zr1–C12": 2.52, "C10–C12": 1.42, "Zr1–C14": 2.57, "C12–C14": 1.42, "Zr1–C16": 2.56, "C14–C16": 1.42, "Zr1–C18": 2.52, "C10–C18": 1.42, "C16–C18": 1.42}, "bader_charge_e": -0.09, "bader_charges_e": {"Zr1": 1.62, "C2": -0.65, "C6": -0.56, "C10": -0.15, "C12": -0.15, "C14": -0.14, "C16": -0.14, "C18": -0.17}, "work_function_eV": {"clean": 4.95, "with_it": 3.88}, "d_band_centre_of_the_bonded_atoms_when_clean_eV": 1.31, "largest_move_of_a_slab_atom_Å": 0.2, "wavenumbers_cm-1": "89i 29 40 75 103 110 147 153 230 263 270 284 289 310 341 428 454 580 594 597 624 678 723 792 796 802 824 831 883 889 1000 1004 1050 1051 1117 1205 1239 1246 1310 1352 1356 1360 1395 1404 1421 1422 2665 2862 2928 2935 2983 2999 3120 3122 3133 3139 3149", "structure_Å": "Zr1 0.00 0.00 1.16; C2 -0.22 -3.02 1.48; H3 -1.24 -3.37 1.69; H4 0.50 -3.85 1.58; H5 0.07 -2.30 2.28; C6 -2.18 -0.64 1.67; H7 -3.07 -1.09 1.14; H8 -1.93 -1.44 2.38; H9 -2.63 0.19 2.24; C10 -0.04 0.22 3.66; H11 -0.80 -0.34 4.20; C12 -0.16 1.54 3.16; H13 -1.05 2.17 3.23; C14 1.06 1.90 2.53; H15 1.28 2.85 2.05; C16 1.94 0.79 2.64; H17 2.96 0.75 2.26; C18 1.27 -0.25 3.33; H19 1.69 -1.22 3.58; Si(s) 0.20 -0.19 -2.00; Zr(s) -2.41 -0.72 -0.96; Zr(s) -0.34 2.39 -1.12; Si(s) -0.10 -2.37 -0.37; Si(s) 1.93 0.85 -0.55"}}, "run_times": ["a search for a fragment's poses with the learned potential PET-MAD (73 atoms): 565 s on 16 vCPUs (Intel Xeon).", "a search for a step's saddles with the learned potential PET-MAD (73 atoms): 1,360 s on 16 vCPUs (Intel Xeon).", "rev-vdW-DF2 search for a saddle and its ends in our DFT code, with the learned potential PET-MAD choosing the steps, 2 runs (73 atoms): 525 to 546 s each on 16 vCPUs (AMD EPYC, Intel Xeon).", "rev-vdW-DF2 relaxation of a slab in our DFT code (54 atoms): 18 s on 16 vCPUs (AMD EPYC).", "rev-vdW-DF2 single point on a slab in our DFT code, with a search for lower electronic states, 3 runs (54 to 73 atoms): 10 to 330 s each on 16 vCPUs (AMD EPYC, Intel Xeon).", "r²SCAN+rVV10 single point on a slab in our DFT code, with a search for lower electronic states, 2 runs (54 to 73 atoms): 78 to 227 s each on 16 vCPUs (AMD EPYC, Intel Xeon).", "optB88-vdW single point on a slab in our DFT code, with a search for lower electronic states, 2 runs (54 to 73 atoms): 49 to 75 s each on 16 vCPUs (Intel Xeon).", "RPBE single point on a slab in our DFT code, with a search for lower electronic states, 2 runs (54 to 73 atoms): 19 to 42 s each on 16 vCPUs (AMD EPYC, Intel Xeon).", "searches for saddles and their ends with a learned potential, and not DFT (73 atoms): 25 s on one shared H100.", "rev-vdW-DF2 force constants of an adsorbate by finite differences in our DFT code, 4 runs (73 atoms): 245 to 795 s each on 16 vCPUs (Intel Xeon)."]}